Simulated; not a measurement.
{"formula": "Y2SiB3", "space_group": "Fmmm", "property": "electric field gradients and quadrupole couplings", "method": {"name": "r²SCAN", "program": "dft", "known_error": "In our tests on 74 crystals, 83 quadrupole couplings of various elements lay typically 10% from the measured ones, and within 25% four times in five, though small ones can be far off."}, "notes": ["The gradients are for atoms at rest. Vzz is the tensor's principal value of largest size. A coupling is the size of eQVzz/h, for the isotope's tabulated quadrupole moment Q (Stone, IAEA, INDC(NDS)-0833, 2021). A site's number counts its element's sites in the structure's order."], "caution": "Some of these results are doubtful; see the notes after them.", "structure": {"cell": {"a": 6.838, "b": 8.114, "c": 11.832}, "sites": [["Y", "8f", 0.25, 0.25, 0.25], ["Y", "8h", 0, 0.2449, 0], ["Si", "8i", 0, 0, 0.3341], ["B", "8i", 0, 0, 0.1546], ["B", "16n", 0.2315, 0, 0.0771]], "relaxed_in": "r²SCAN", "starting_structure": "a calculated one from the Alexandria database"}, "values": {"sites": {"Y1": {"Vzz_1e21_V_per_m2": 3.15, "asymmetry": 0.88}, "Y2": {"Vzz_1e21_V_per_m2": -1.95, "asymmetry": 0.03}, "Si": {"Vzz_1e21_V_per_m2": -1.46, "asymmetry": 0.27}, "B1": {"Vzz_1e21_V_per_m2": -0.56, "asymmetry": 0.54, "Vzz_axis": "along a", "isotope": "11B", "quadrupole_coupling_size_MHz": 0.551, "highest_NQR_line_MHz": 0.288}, "B2": {"Vzz_1e21_V_per_m2": -0.5, "asymmetry": 0.3, "Vzz_axis": "at 28° to its shortest bond (to B)", "isotope": "11B", "quadrupole_coupling_size_MHz": 0.49, "highest_NQR_line_MHz": 0.249}}}, "ground_state": {"method": "r²SCAN", "program": "dft", "energy_above_hull_meV_per_atom": 62, "magnetic_order": "none"}, "notes_on_the_results": {"notes": ["By Löwdin's projections, B1's p orbital along the axis of Vzz holds 0.88 electrons, and the two across it 0.86 each on average; B2's p orbital along the axis of Vzz holds 0.88 electrons, and the two across it 0.87 each on average. These counts move charge from anions to cations, so they compare only between sites with like neighbours, and to about 0.03 electron. In our tests an imbalance of under 0.2 electron followed the gradient poorly.", "At Y1, Y2 and Si, a coarser mesh of k-points may change the gradient by up to a quarter, or by 0.04 × 10²¹ V/m² where it is small.", "Where the asymmetry is near 1, Vzz's sign and axis say little."]}, "run_times": {"this_property": ["r²SCAN single point with electric field gradients, 2 runs (12 atoms): 7 s (600 k-points) and 8 s (1,152 k-points) on 16 vCPUs (AMD EPYC).", "r²SCAN single point (12 atoms, 600 k-points): 8 s on 16 vCPUs (AMD EPYC).", "Together these used 6.1 vCPU-minutes."]}}